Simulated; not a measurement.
{"formula": "InAlSb2", "space_group": "I-42d", "property": "dielectric response", "method": {"name": "r²SCAN perturbation theory for the field, and r²SCAN+rVV10 finite displacements for the vibrations, at 0 K", "program": "dft", "known_error": "In our tests against measurements, in r²SCAN, electronic permittivities of main-group and closed-shell compounds were typically 4% too high (65 crystals), and static ones under 20 were 4% off (85, mostly measured at room temperature)."}, "notes": ["In our tests on crystals that have gaps under 1.5 eV and no Pb or Bi, the electronic permittivity was up to 40% off.", "The indices and the reflectance, at normal incidence, hold well below the gap and above the vibrations, and the polarisability is by Clausius and Mossotti's relation. A single permittivity is a mean over directions, and the single index and the reflectance follow from the mean electronic permittivity. The principal indices are listed lowest first, and the birefringence is their spread.", "Tensors have x along a and y in the plane of a and b, and a Born tensor is that of the atom at its site's listed position, with a row for each direction of the field.", "The listed frequencies are harmonic, at Γ and transverse, with each degenerate set given once. Stability away from Γ wasn't calculated.", "The static permittivity is for a cell that keeps its shape, so it leaves out any part from a piezoelectric strain.", "The values leave out spin–orbit coupling.", "The remaining notes are on the crystal's structure and ground state.", "Without spin–orbit coupling, a narrow gap in r²SCAN+rVV10 of a compound of Sb, Te, Hg or Tl can be too wide as well as too narrow.", "With spin–orbit coupling a gap in r²SCAN+rVV10 is usually too narrow, so it needn't be nearer the real one than the gap without."], "structure": {"cell": {"a": 6.335, "c": 12.638}, "sites": [["In", "4a", 0, 0, 0], ["Al", "4b", 0, 0, 0.5], ["Sb", "8d", 0.271, 0.25, 0.125]], "relaxed_in": "r²SCAN+rVV10", "starting_structure": "a calculated one from the Alexandria database"}, "values": {"static_permittivity": 13.7, "electronic_permittivity": 12.0, "ionic_permittivity": 1.75, "refractive_index": 3.46, "principal_refractive_indices": [3.443, 3.473, 3.473], "birefringence": 0.03, "reflectance_below_the_gap": 0.305, "electronic_polarisability_Å3_per_formula_unit": 23.8, "static_permittivity_tensor": [[13.8, 0, 0], [0, 13.8, 0], [0, 0, 13.7]], "electronic_permittivity_tensor": [[12.1, 0, 0], [0, 12.1, 0], [0, 0, 11.9]], "born_charges_e": [{"site": "In", "mean": 2.25, "tensor": [[2.27, -0.18, 0], [0.18, 2.27, 0], [0, 0, 2.21]]}, {"site": "Al", "mean": 1.84, "tensor": [[1.83, 0.22, 0], [-0.22, 1.83, 0], [0, 0, 1.87]]}, {"site": "Sb", "mean": -2.04, "tensor": [[-2.06, 0, 0], [0, -2.04, 0.19], [0, 0.23, -2.04]]}], "infrared_active_frequencies_cm-1": [48, 71, 82, 162, 175, 177, 291, 306, 310], "permittivity_that_each_adds": [0.01, 0.14, 0.13, 0.25, 0.26, 0.22, 0.02, 0.47, 0.24], "other_optical_frequencies_cm-1": [68, 136, 136, 153, 173, 318], "highest_polar_longitudinal_frequency_cm-1": 320}, "ground_state": {"method": "r²SCAN+rVV10", "program": "dft", "energy_above_hull_meV_per_atom": 0, "magnetic_order": "none"}, "notes_on_the_results": {"notes": ["Of the 1.75 that the ions add to the mean permittivity, 0.47 comes from the vibration at 306 cm⁻¹ (kinetic energy 85% Al and 15% Sb), 0.26 from that at 175 cm⁻¹ (52% Sb and 48% In) and 0.25 from that at 162 cm⁻¹ (64% In and 33% Sb). The lowest vibration that adds 0.1 or more is at 71 cm⁻¹ (59% Sb, 29% In and 12% Al), and adds 0.14. The polar vibrations' mean frequency, weighted by what each adds and taken over inverse squares, is 148 cm⁻¹. That leaves out those under 71 cm⁻¹, which together add only 0.01.", "The lowest optical vibration's kinetic energy is 51% Sb and 45% In, and the highest one's 93% Al."]}, "run_times": {"this_property": ["r²SCAN+rVV10 finite-difference Γ-point phonons with their ground state (8 atoms, 5×5×5 k-mesh): 1.8 min on 16 vCPUs (AMD EPYC).", "r²SCAN DFPT permittivity and Born charges with their ground state (8 atoms, 5×5×5 k-mesh, 10×10×10 k-mesh for the field's response in a reduced basis): 2.9 min on 16 vCPUs (AMD EPYC).", "Together these used 74 vCPU-minutes."]}}